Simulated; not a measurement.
{"formula": "Y3In4Ge", "space_group": "I4/mcm", "property": "optical response and colour of a metal", "method": {"name": "r²SCAN", "program": "dft", "known_error": "In our tests on 21 metals, its reflectance near 633 nm missed the measured one by 4 percentage points in the median, but by 19 to 28 in copper, TiN and AuAl₂, and in an earlier test by 38 in VN."}, "notes": ["The spectrum is that of independent particles, without local fields or spin–orbit coupling. The free electrons' damping isn't calculated, but taken as 0.1 eV. The transitions between bands are smeared by 0.1 eV, and their lifetimes, which would smooth peaks and dips, are left out.", "A reflectance is a flat surface's at normal incidence, and the colour is that of its mirror reflection in daylight. They and ε are means over polarisations. The film is free-standing and has that mean ε, and the sunlight is AM1.5G. The sphere is far smaller than the wavelength, and a value for a range is a mean over photon energy.", "The lowest plasmon is taken as the first energy at which ε₁ rises through zero with an ε₂ under 2, or under 5 if that zero is sharp. The strongest peak of energy loss can lie far higher. Over 8 eV ε₁ often grazes zero, so the plasmon can be many eV wide, and another zero could have counted. Its energy hasn't been tested against measurement."], "values": {"unscreened_plasma_energy_of_free_electrons_eV": 2.77, "least_unscreened_plasma_energy_over_polarisations_eV": 2.59, "polarisation_of_plasmon_and_onset": "none, as they are those of the mean ε", "lowest_plasmon_eV": 12.9, "interband_onset_eV": null, "reflectance_percent": {"450 nm": 53, "550 nm": 52, "633 nm": 56, "650 nm": 56}, "permittivity_at_633_nm": {"ε1": -2.9, "ε2": 19}, "interband_ε2": {"0.5 eV": 97, "0.75 eV": 70, "1 eV": 40, "1.25 eV": 31, "1.5 eV": 23, "2 eV": 18, "3 eV": 14, "5 eV": 8.7}, "plasmonic_quality_−ε1/ε2_at_633_nm": 0.15, "colour_CIELAB": {"L*": 78, "a*": 3, "b*": 0, "C*": 3}, "sunlight_absorbed_by_an_opaque_piece_percent": 39, "daylight_through_a_10_nm_film_percent": 26, "width_of_hyperbolic_range_eV": 0.0, "absorption_of_a_small_sphere_in_water_um2_per_um3": {"400 to 700 nm": 16, "700 to 1350 nm": 5.3}, "mean_interband_ε2_from_800_to_2500_nm": 49}, "structure": {"cell": {"a": 8.309, "c": 11.534}, "sites": [["Y", "4a", 0, 0, 0.25], ["Y", "8h", 0.1628, 0.6628, 0], ["In", "16l", 0.144, 0.644, 0.3219], ["Ge", "4c", 0, 0, 0]], "relaxed_in": "r²SCAN", "starting_structure": "a guess, made by putting other elements into another crystal's structure, and relaxing or resizing it with learned potentials"}, "ground_state": {"method": "r²SCAN", "program": "dft", "energy_above_hull_meV_per_atom": 42, "magnetic_order": "none"}, "notes_on_the_results": {"notes": ["The free electrons' plasma energy is 2.77 eV (2.9 across c and 2.6 along c). With the transitions between bands, the lowest plasmon lies at 12.90 eV, where the mean ε₁ rises through zero and ε₂, with the free electrons' part, is 0.27.", "The mean ε₂ of the transitions between bands is already over 1 at 0.3 eV, the lowest energy that is looked at, so no onset is given. A clear window, in which it stays under 1 just above the plasmon, is looked for only where the plasmon lies under 5 eV.", "At 633 nm, depending on the polarisation, it reflects 55% across c and 58% along c, a contrast of 3 points.", "The absorption of a small sphere of it in water has no strong, clear peak between 0.5 and 5 eV, but rises to 61 μm² per μm³ by 5 eV. The sphere's plasmon needs ε₁ near −3.5 and a small ε₂.", "From 0.37 eV to 0.85 eV, ε₁ is negative for one polarisation and positive for another, and that is the widest of several such stretches. But to count as hyperbolic it has to be larger in size than ε₂ in both, and no such range is 0.05 eV wide. Within that stretch it comes nearest at 0.59 eV, where ε is −18 + 106i across c and 12 + 69i along c."]}, "run_times": {"this_property": ["r²SCAN single point with independent-particle optics (16 atoms, 144 k-points, 72-point k-mesh for the optics, 240 bands, k·p interpolation between the k-points): 1.8 min on 4 vCPUs (AMD EPYC)."]}}